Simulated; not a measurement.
{"formula": "CaSO4", "space_group": "P6_222", "property": "infrared spectrum", "method": {"name": "r²SCAN, from the harmonic vibrations at Γ and the Born charges", "program": "dft", "known_error": "In our tests of r²SCAN on 200 measured infrared and Raman lines of 41 crystals, half of the frequencies were within 1.6% and nine in ten within 7%, soft ones worst, but no intensity was compared with a measurement."}, "notes": ["By symmetry, the optical modes are 3A1 + 8E2, seen in Raman spectra alone; 4A2, seen in infrared spectra alone; 9E1, seen in both Raman and infrared spectra; and 5B1 + 5B2, seen in neither.", "Only a few kinds of bond are examined in naming a mode's motion, so it may also stretch others.", "The lines are at their harmonic, transverse frequencies. Stability away from Γ wasn't calculated. Intensities are areas, averaged over directions and for a mole of the formula as it's written. A relative one has the largest as 100, and is null where symmetry forbids the line. Brackets give the direction of the field that is absorbed. Only the main shares of the kinetic energy are given.", "The remaining notes are on the crystal's structure and ground state.", "A real form can lie above another if it is made at high pressure or temperature. DFT can also misrank two forms, as r²SCAN puts rutile above anatase, and hcp Co above bcc.", "The gap in r²SCAN is typically 20 to 30% too narrow, by our tests."], "structure": {"cell": {"a": 6.987, "c": 6.28}, "sites": [["Ca", "3c", 0.5, 0, 0], ["S", "3d", 0.5, 0, 0.5], ["O", "12k", 0.1363, 0.4472, 0.3082]], "relaxed_in": "r²SCAN", "starting_structure": "a measured one from the Crystallography Open Database"}, "values": {"infrared_active_lines": 13, "strongest_line_cm-1": 1102, "its_intensity_km_per_mol": 1391, "total_intensity_km_per_mol": 3536, "highest_polar_longitudinal_frequency_cm-1": 1231, "lines": [{"frequency_cm-1": 42, "symmetry": "B1", "relative_intensity": null, "raman_active": false, "kinetic_energy": "O 56%, S 29%", "motion": "shifts SO₄ groups"}, {"frequency_cm-1": 115, "symmetry": "A2 (∥ c)", "relative_intensity": 0, "raman_active": false, "kinetic_energy": "O 100%", "motion": "turns SO₄ groups"}, {"frequency_cm-1": 123, "symmetry": "E1 (⊥ c)", "relative_intensity": 0, "raman_active": true, "kinetic_energy": "O 49%, Ca 29%, S 22%"}, {"frequency_cm-1": 123, "symmetry": "B2", "relative_intensity": null, "raman_active": false, "kinetic_energy": "O 67%, Ca 19%"}, {"frequency_cm-1": 130, "symmetry": "B1", "relative_intensity": null, "raman_active": false, "kinetic_energy": "O 55%, Ca 43%"}, {"frequency_cm-1": 142, "symmetry": "E2", "relative_intensity": null, "raman_active": true, "kinetic_energy": "Ca 44%, O 38%, S 18%"}, {"frequency_cm-1": 151, "symmetry": "E1 (⊥ c)", "relative_intensity": 0, "raman_active": true, "kinetic_energy": "O 98%", "motion": "turns SO₄ groups"}, {"frequency_cm-1": 169, "symmetry": "E1 (⊥ c)", "relative_intensity": 3, "raman_active": true, "kinetic_energy": "O 70%, Ca 21%"}, {"frequency_cm-1": 177, "symmetry": "E2", "relative_intensity": null, "raman_active": true, "kinetic_energy": "O 89%", "motion": "turns SO₄ groups"}, {"frequency_cm-1": 197, "symmetry": "B2", "relative_intensity": null, "raman_active": false, "kinetic_energy": "O 67%, Ca 20%"}, {"frequency_cm-1": 208, "symmetry": "A2 (∥ c)", "relative_intensity": 25, "raman_active": false, "kinetic_energy": "Ca 69%, O 26%"}, {"frequency_cm-1": 215, "symmetry": "E2", "relative_intensity": null, "raman_active": true, "kinetic_energy": "Ca 45%, O 43%"}, {"frequency_cm-1": 220, "symmetry": "B1", "relative_intensity": null, "raman_active": false, "kinetic_energy": "O 56%, Ca 42%"}, {"frequency_cm-1": 226, "symmetry": "E1 (⊥ c)", "relative_intensity": 2, "raman_active": true, "kinetic_energy": "Ca 59%, O 35%"}, {"frequency_cm-1": 256, "symmetry": "E1 (⊥ c)", "relative_intensity": 27, "raman_active": true, "kinetic_energy": "Ca 58%, O 34%"}, {"frequency_cm-1": 276, "symmetry": "B2", "relative_intensity": null, "raman_active": false, "kinetic_energy": "Ca 59%, O 31%"}, {"frequency_cm-1": 415, "symmetry": "E2", "relative_intensity": null, "raman_active": true, "kinetic_energy": "O 100%", "motion": "bends SO₄ groups"}, {"frequency_cm-1": 445, "symmetry": "A1", "relative_intensity": null, "raman_active": true, "kinetic_energy": "O 100%", "motion": "bends SO₄ groups"}, {"frequency_cm-1": 480, "symmetry": "A1", "relative_intensity": null, "raman_active": true, "kinetic_energy": "O 100%", "motion": "bends SO₄ groups"}, {"frequency_cm-1": 499, "symmetry": "E2", "relative_intensity": null, "raman_active": true, "kinetic_energy": "O 100%", "motion": "bends SO₄ groups"}, {"frequency_cm-1": 580, "symmetry": "E1 (⊥ c)", "relative_intensity": 7, "raman_active": true, "kinetic_energy": "O 77%, S 23%", "motion": "bends SO₄ groups"}, {"frequency_cm-1": 595, "symmetry": "B1", "relative_intensity": null, "raman_active": false, "kinetic_energy": "O 76%, S 24%", "motion": "bends SO₄ groups"}, {"frequency_cm-1": 609, "symmetry": "B2", "relative_intensity": null, "raman_active": false, "kinetic_energy": "O 80%, S 19%", "motion": "bends SO₄ groups"}, {"frequency_cm-1": 622, "symmetry": "E1 (⊥ c)", "relative_intensity": 0, "raman_active": true, "kinetic_energy": "O 77%, S 21%", "motion": "bends SO₄ groups"}, {"frequency_cm-1": 656, "symmetry": "A2 (∥ c)", "relative_intensity": 8, "raman_active": false, "kinetic_energy": "O 73%, S 26%", "motion": "bends SO₄ groups"}, {"frequency_cm-1": 666, "symmetry": "E2", "relative_intensity": null, "raman_active": true, "kinetic_energy": "O 74%, S 25%", "motion": "bends SO₄ groups"}, {"frequency_cm-1": 1012, "symmetry": "E2", "relative_intensity": null, "raman_active": true, "kinetic_energy": "O 100%", "motion": "stretches S–O symmetrically"}, {"frequency_cm-1": 1021, "symmetry": "A1", "relative_intensity": null, "raman_active": true, "kinetic_energy": "O 100%", "motion": "stretches S–O symmetrically"}, {"frequency_cm-1": 1098, "symmetry": "B1", "relative_intensity": null, "raman_active": false, "kinetic_energy": "O 57%, S 43%", "motion": "stretches S–O antisymmetrically"}, {"frequency_cm-1": 1102, "symmetry": "E1 (⊥ c)", "relative_intensity": 100, "raman_active": true, "kinetic_energy": "O 56%, S 44%", "motion": "stretches S–O antisymmetrically"}, {"frequency_cm-1": 1136, "symmetry": "A2 (∥ c)", "relative_intensity": 65, "raman_active": false, "kinetic_energy": "O 55%, S 45%", "motion": "stretches S–O antisymmetrically"}, {"frequency_cm-1": 1147, "symmetry": "E1 (⊥ c)", "relative_intensity": 16, "raman_active": true, "kinetic_energy": "O 57%, S 43%", "motion": "stretches S–O antisymmetrically"}, {"frequency_cm-1": 1157, "symmetry": "B2", "relative_intensity": null, "raman_active": false, "kinetic_energy": "O 55%, S 44%", "motion": "stretches S–O antisymmetrically"}, {"frequency_cm-1": 1173, "symmetry": "E2", "relative_intensity": null, "raman_active": true, "kinetic_energy": "O 56%, S 43%", "motion": "stretches S–O antisymmetrically"}]}, "ground_state": {"method": "r²SCAN", "program": "dft", "energy_above_hull_meV_per_atom": 13, "magnetic_order": "none"}, "notes_on_the_results": {"notes": ["The Born charges, as means over directions and each element's atoms, are 2.51 for Ca, 3.46 for S and −1.49 for O. A line's dipole needn't follow from the mean Born charges, since their principal values run from 1.89 to 2.93 for Ca and from −2.40 to −0.81 for O.", "The remaining notes are on the crystal's structure and ground state.", "The crystal lies 13 meV per atom above another structure of this formula, a measured one (COD 9017811) in space group Cmcm."]}, "run_times": {"this_property": ["r²SCAN DFPT Γ-point phonons, permittivity and Born charges with their ground state (18 atoms, 4×4×4 k-mesh, further k-points of its own for the field's response): 37 s on 16 vCPUs (AMD EPYC)."]}}